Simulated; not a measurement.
{"formula": "V5Ru6Pd", "space_group": "Immm", "property": "Bader charges", "method": {"name": "r²SCAN, with Bader's analysis of the density", "program": "our DFT code", "known_error": "In our tests on over 100 crystals, our DFT code's and VASP's mean charges of an element differed by 0.01 e in the median, and by about 0.3 e at most, in perchlorates, where our DFT code's match a calculation with all the electrons."}, "notes": ["Sites are numbered by element in the order of the structure's list, and are given only where an element's atoms differ by 0.05 e or more.", "A Bader charge is not an oxidation state: in a salt it's usually smaller, and in an alloy it also counts how the atoms share the space.", "Our own script averages the atoms' charges, and gives any maximum of the density on a bond between two like atoms of a non-metal or metalloid to those atoms.", "Electrons between the atoms, as in an electride, count as an atom's unless the density has a maximum there.", "The remaining notes are on the crystal's structure and ground state.", "r²SCAN can give a metal moments that are too large, or that the real one lacks, and can choose the wrong order."], "values": {"mean_charges_e": {"V": 1.15, "Ru": -0.87, "Pd": -0.58}, "charges_of_unlike_sites_e": {"Ru1": -0.81, "Ru2": -0.9}, "mean_basin_volumes_Å3": {"V": 9.2, "Ru": 16.9, "Pd": 15.4}}, "structure": {"cell": {"a": 4.174, "b": 6.287, "c": 12.404}, "sites": [["V", "2a", 0, 0, 0], ["V", "4i", 0, 0, 0.351], ["V", "4j", 0.5, 0, 0.1768], ["Ru", "4h", 0, 0.2784, 0.5], ["Ru", "8l", 0, 0.2315, 0.1715], ["Pd", "2d", 0.5, 0, 0.5]], "relaxed_in": "r²SCAN", "starting_structure": "a calculated one from the Alexandria database"}, "ground_state": {"method": "r²SCAN", "program": "our DFT code", "energy_above_hull_meV_per_atom": 61, "magnetic_order": "ferromagnetic"}, "run_times": {"this_property": ["Our DFT code, r²SCAN single point with Bader charges (12 atoms, 540 k-points, spin-polarised): 40 s on 16 vCPUs (AMD EPYC)."]}}